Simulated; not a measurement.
{"formula": "MnPd9Sb2", "space_group": "P4/mmm", "property": "magnetic ground state among collinear orders", "method": {"name": "r²SCAN", "program": "dft", "known_error": "On metals of V to Ni other than oxides and halides in our tests, it told rightly whether a magnet has a net moment or is an antiferromagnet in 82 of 96, made strong magnets' net moments 14% too large on average, and gave moments to 13 of 22 that have no magnetic order. Its competing phases and elements may have used any of our builds. Put on one zero, their energies agreed within 0.13 meV per atom in nine of ten, but about one magnetic run in fifty ended in another state."}, "notes": ["The moments are spins alone, and a site's is that within a sphere whose radius is about 0.4 of its atom's shortest bond.", "A label such as Pd1 counts that element's sites, in the structure's order.", "The values with spin–orbit coupling rest on a further run, with no atom moved and the spins started along c. All the others leave it out.", "Plain r²SCAN's moments in the antiferromagnetic metals that we tested were about right where the measured ones are large, but 1 to 2 μB too high where those are about 2 μB or less. Plain r²SCAN also gives moments, small or large, to many metals that have no magnetic order."], "caution": "Some of these results are doubtful; see the notes after them.", "values": {"magnetic_order": "antiferromagnetic", "kind_of_order_is_decided_in_this_method": false, "net_moment_μB_per_formula_unit": 0.0, "site_moments_μB": {"Mn": [4.27, -4.27], "Pd1": [0.11, -0.11], "Pd4": [0.07, -0.07]}, "with_spin_orbit": {"sizes_of_spin_moments_μB": {"Mn": 4.27}}, "without_it_on_the_same_k_points": {"sizes_of_spin_moments_μB": {"Mn": 4.27}}, "list_of_orders": [{"order": "the ground state's order (spins opposed in none of the Mn–Mn pairs at 3.98 Å, none at 5.63 Å and all at 11.93 Å)", "energy_meV_per_magnetic_atom": -3.7}, {"order": "parallel spins", "energy_meV_per_magnetic_atom": 0}, {"order": "spins opposed in half of the Mn–Mn pairs at 3.98 Å, all at 5.63 Å and all at 11.93 Å", "energy_meV_per_magnetic_atom": 1.7}, {"order": "spins opposed in half of the Mn–Mn pairs at 3.98 Å, all at 5.63 Å and none at 11.93 Å", "energy_meV_per_magnetic_atom": 1.8}, {"order": "spins opposed in all of the Mn–Mn pairs at 3.98 Å, none at 5.63 Å and none at 11.93 Å", "energy_meV_per_magnetic_atom": 31}]}, "structure": {"cell": {"a": 3.984, "c": 11.929}, "sites": [["Mn", "1a", 0, 0, 0], ["Pd", "1c", 0.5, 0.5, 0], ["Pd", "2e", 0, 0.5, 0.5], ["Pd", "2h", 0.5, 0.5, 0.3346], ["Pd", "4i", 0, 0.5, 0.1623], ["Sb", "2g", 0, 0, 0.3234]], "relaxed_in": "r²SCAN", "starting_structure": "a calculated one from the Alexandria database"}, "ground_state": {"method": "r²SCAN", "program": "dft", "energy_above_hull_meV_per_atom": 17}, "notes_on_the_results": {"notes": ["By their coarse meshes of k-points, the list's energies can be several meV off.", "The magnetic order is undecided, since the lowest states are too close to rank with confidence. One of them has a net moment of 4.9 μB per formula unit, and the values are for another. Spins are parallel out to 11.27 Å, and opposed in all of the Mn–Mn pairs at 11.93 Å and in none at 11.95 Å. The spins form alternating (001) layers, 11.9 Å apart.", "This is the lowest state found from seven collinear starts. The list's distances and energies, per Mn, are from rougher runs with fewer k-points, on the structure relaxed from parallel spins. With the full k-points, and relaxed only where that promised a gain, this state lies 3.4 meV per Mn below parallel spins. Relaxing this order promised next to no gain, so its structure is the one to which the parallel start relaxed. The list leaves out further states, from +10.8 up."]}}